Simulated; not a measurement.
{"film": "amorphous In–Ga–Zn oxide (In:Ga:Zn = 4:1:1)", "defect": "one added H", "method": "Plane-wave PAW DFT in VASP 6.6.1, with the potentials In_d, Ga_d_GW, Zn, O and H, at 450 eV, in a periodic amorphous cell of about 72 metal atoms, made self-consistent at the one k-point (¼, ¼, ¼). Each run begins with a rough one in PBEsol, which in a charged cell gives a BRMIX warning, as it starts from neutral atoms. Every run is a single point at a structure that r²SCAN relaxed in our DFT code, in a cell that a learned potential had quenched. A defect's structure is a minimum from a search about one site. It needn't be the lowest there, nor its charge the stable one. The cell has one defect for about 100 O, and a uniform background cancels any charge. Its O are matched to the perfect film's by the least movement, which also names any vacant site, and a distance from the defect is from the nearest of that site and its H. The O K edge is the absorption of X-rays by one O's 1s electron, in the dipole approximation, as the mean of three polarisations. The cell is made self-consistent, without spin, with a whole 1s electron or half of one taken from that O and from the cell, in the meta-GGA r²SCAN or LAK. With that density held, the empty levels are found at four special k-points. A line's energy is its level, plus the cost in total energy of the whole hole in the same functional, plus one constant for each method, which puts crystalline ZnO's highest peak at 537.6 eV, the median of seven published spectra, which span 1.1 eV. Lines are Gaussians, 1 eV wide at half height, and there are no vibrations or excitations of a second electron. Everything is for 528 to 548 eV. The edge is where the cross-section first reaches 0.25 Mb, the mean energy is weighted by it, and a peak is a maximum that stands out by 3% of the highest. An initial-state shift is the depth of r²SCAN's 1s level with no hole, less the mean in the perfect cell. For that, the levels of the half of the atoms that lie furthest from the defect are aligned with the perfect cell's. The O is the hydroxyl's, or at a vacancy the one within 4 Å whose level the vacancy changes most, up or down. It's compared with the O at the same site of the perfect film. A film's spectrum would be the mean over all its O. The initial-state shifts aren't corrected for the charged defect's periodic images or background. In, Ga and Zn count as bonded to O within 2.65, 2.35 and 2.5 Å, and to H within 2.45, 2.2 and 2.25, and H to O within 1.3.", "film's_making": "The film is modelled by 7 cubic, periodic and stoichiometric cells of 174 atoms, with no surface and no hydrogen of their own. A learned potential cooled each from a melt, at 10 K/ps from 1,900 to 700 K, at no pressure. 1 more of this film's cells was dropped for beginning to crystallise. r²SCAN relaxed the cells to zero pressure, though a cube keeps a shear stress of about 1 GPa, and aged them: it put a vacancy (neutral, and +2) or a proton at each O, or a hydride beside each metal atom, relaxed, undid that and relaxed again, and kept any form that was over 0.04 eV lower with no O–O or metal–metal bond. A wider search can still find lower ones. A sputtered or ALD film isn't made so, and its structure may differ.", "known_errors": "At three sites in r²SCAN with a whole hole, a 3×3×3 mesh in place of the four k-points changed the cross-section by 1% on average, and moved the edge and peaks by at most 0.1 eV, though a faint peak can come or go. No larger cell was tried, and no second code has repeated a spectrum.", "lab_check": "Six measured peaks of crystalline β-Ga₂O₃, In₂O₃ and Mg(OH)₂ were compared with our nearest ones. On the scale that we had fixed beforehand, from the highest peaks of ZnO and MgO, r²SCAN's with a whole hole were 1.0 eV off on average, or 30% of the peaks' spacing, which misses our bar of 15%. That matched different peaks of MgO, so after seeing the spectra we set the scale here on ZnO alone. On it the miss is 0.5 eV (15%) with a whole hole in either functional, which is no fresh test. Half a hole does as well on the oxides, but gives no separate first peak in the hydroxide. The heights weren't checked, and we found no measured spectrum of a film like these or of a defect.", "series": "O K edges: added H atoms in amorphous In–Ga–Zn oxide (In:Ga:Zn = 4:1:1)", "cell": {"name": "cell 3, site 163", "atoms_with_no_defect": "In48 Ga12 Zn12 O102", "side_Å": 13.18, "film's_density_g/cm³": 6.37}, "charge": "+1", "hydrogen_is": "a hydroxyl", "atoms_within_4_Å_of_the_defect_or_described_below,_by_their_numbers_in_this_cell,_xyz_in_Å": "H 174: 0.00 0.00 0.00; O 145: 0.57 -0.59 -0.53; O 113: -0.33 0.74 2.10; O 158: -0.79 2.02 -0.81; In 40: 1.22 -1.90 1.07; In 4: 1.32 1.16 -1.88; In 28: -0.46 -1.76 -2.14; O 163: 2.40 -0.31 1.67; O 127: -0.31 0.21 -2.92; O 134: -0.71 -2.33 1.86; Ga 55: -1.19 -0.72 2.77; In 24: -0.99 2.66 1.25; In 22: -2.40 0.95 -1.81; O 94: -2.50 -1.10 -1.92; O 119: 2.77 1.93 -0.59; O 79: -0.75 -3.32 -0.81; In 41: 1.64 1.25 2.92; O 76: 0.99 3.01 1.77; O 129: -2.93 -0.68 2.16", "O": "atom 145", "is": "a hydroxyl's O", "neighbours_(and_how_many_O_each_metal_has)": "In at 2.17 Å (5 O), In at 2.24 Å (6 O), In at 2.33 Å (6 O); H at 0.977 Å", "from_the_defect_Å": 0.98, "in_the_perfect_film": "In at 2.05 Å (5 O), In at 2.08 Å (6 O), In at 2.11 Å (6 O)", "moved_from_there_Å": 0.37, "initial-state_shift_in_r²SCAN_eV": 1.25, "of_which_the_change_from_the_perfect_film_eV": 1.88, "absorption_in_the_perfect_film": {"cross-section_in_Mb_at_every_0.5_eV_from_528_eV": {"r²SCAN, whole hole": "0.00 0.00 0.00 0.00 0.01 0.05 0.14 0.27 0.48 0.74 0.91 0.89 0.68 0.55 0.60 0.65 0.67 0.74 0.77 0.75 0.74 0.73 0.68 0.60 0.56 0.54 0.49 0.43 0.39 0.33 0.27 0.26 0.26 0.25 0.25 0.25 0.27 0.32 0.35 0.37 0.39", "r²SCAN, half a hole": "0.00 0.00 0.00 0.02 0.05 0.11 0.18 0.29 0.45 0.66 0.89 0.94 0.76 0.68 0.69 0.68 0.75 0.84 0.87 0.87 0.90 0.89 0.86 0.82 0.78 0.72 0.65 0.59 0.48 0.37 0.33 0.31 0.31 0.30 0.29 0.30 0.33 0.35 0.37 0.39 0.42", "LAK, whole hole": "0.00 0.00 0.00 0.00 0.02 0.06 0.14 0.27 0.49 0.74 0.89 0.87 0.70 0.59 0.62 0.65 0.68 0.71 0.72 0.70 0.70 0.69 0.64 0.57 0.53 0.51 0.47 0.43 0.38 0.32 0.27 0.25 0.25 0.25 0.25 0.24 0.27 0.31 0.35 0.38 0.40"}, "peaks_in_eV_(and_Mb)": {"r²SCAN, whole hole": "533.2 (0.93), 537.0 (0.77)", "r²SCAN, half a hole": "533.3 (0.96), 538.1 (0.90)", "LAK, whole hole": "533.2 (0.91), 536.8 (0.72)"}, "edge_eV": {"r²SCAN, whole hole": 531.45, "r²SCAN, half a hole": 531.32, "LAK, whole hole": 531.44}, "mean_energy_eV": {"r²SCAN, whole hole": 538.19, "r²SCAN, half a hole": 538.34, "LAK, whole hole": 538.15}}, "absorption_with_the_defect": {"cross-section_in_Mb_at_every_0.5_eV_from_528_eV": {"r²SCAN, whole hole": "0.00 0.00 0.00 0.00 0.00 0.00 0.00 0.00 0.01 0.03 0.08 0.20 0.42 0.76 1.06 1.18 1.28 1.37 1.13 0.91 0.90 0.95 0.98 0.83 0.63 0.55 0.55 0.53 0.48 0.46 0.44 0.40 0.37 0.35 0.31 0.26 0.24 0.23 0.23 0.24 0.27", "r²SCAN, half a hole": "0.00 0.00 0.00 0.00 0.00 0.00 0.00 0.00 0.02 0.05 0.11 0.20 0.35 0.56 0.78 0.86 0.81 0.89 1.02 1.00 1.01 1.17 1.34 1.26 1.03 0.90 0.87 0.80 0.68 0.62 0.56 0.51 0.49 0.43 0.36 0.33 0.31 0.28 0.28 0.28 0.30", "LAK, whole hole": "0.00 0.00 0.00 0.00 0.00 0.00 0.00 0.00 0.01 0.03 0.08 0.19 0.39 0.75 1.10 1.24 1.32 1.39 1.15 0.88 0.85 0.88 0.90 0.78 0.61 0.53 0.53 0.51 0.47 0.44 0.44 0.41 0.38 0.36 0.32 0.26 0.24 0.23 0.22 0.23 0.25"}, "peaks_in_eV_(and_Mb)": {"r²SCAN, whole hole": "536.4 (1.38), 538.8 (0.99)", "r²SCAN, half a hole": "535.5 (0.86), 539.1 (1.35)", "LAK, whole hole": "536.4 (1.39), 538.9 (0.91)"}, "edge_eV": {"r²SCAN, whole hole": 533.65, "r²SCAN, half a hole": 533.69, "LAK, whole hole": 533.69}, "mean_energy_eV": {"r²SCAN, whole hole": 538.94, "r²SCAN, half a hole": 539.62, "LAK, whole hole": 538.9}}, "change_from_the_perfect_film_eV": {"edge": {"r²SCAN, whole hole": 2.19, "r²SCAN, half a hole": 2.37, "LAK, whole hole": 2.26}, "mean energy": {"r²SCAN, whole hole": 0.75, "r²SCAN, half a hole": 1.27, "LAK, whole hole": 0.76}}, "run_times": ["r²SCAN ground state, with core levels and field gradients, in VASP, 2 runs (174 to 175 atoms): 561 to 621 s each on 16 vCPUs (AMD EPYC).", "r²SCAN single point with a core hole, and its absorption at that density, in VASP, 2 runs (174 to 175 atoms): 2,320 to 2,498 s each on 16 vCPUs (AMD EPYC, Intel Xeon).", "r²SCAN single point with half a core hole, and its absorption at that density, in VASP, 2 runs (174 to 175 atoms): 2,087 to 2,393 s each on 16 vCPUs (AMD EPYC, Intel Xeon).", "LAK single point with a core hole, and its absorption at that density, in VASP, 2 runs (174 to 175 atoms): 2,521 to 2,600 s each on 16 vCPUs (AMD EPYC, Intel Xeon).", "LAK ground state, with core levels and field gradients, in VASP, 2 runs (174 to 175 atoms): 641 to 674 s each on 16 vCPUs (Intel Xeon)."]}